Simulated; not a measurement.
{"material": "amorphous Si₄₈B₂₇N₂₅ at 2.576 g/cm³", "family": "covalent amorphous films", "design": {"base": "Si", "second": "N", "second_percent": 25, "third": "B", "third_percent": 27, "fourth": null, "fourth_percent": 0, "packing": 98}, "nominal_atomic_percent": {"B": 27.0, "N": 25.0, "Si": 48.0}, "method": "One cell of this glass, which learned potentials quenched from the melt and DFT then relaxed. One cell's values scatter about the glass's. Springs hindered gas molecules from forming while it was hot, and where there is Si they also hinder any O from bonding to C or H. The density is an input. So fast a quench leaves far more dangling bonds than a real film has, and the composition may really crystallise or unmix. VASP then calculated the cells in r²SCAN+rVV10 at one k-point, without spin. A learned potential proposes how the ions follow a strain or a field, and directions in which it slides are pinned. That can leave one cell's modulus a fifth too high. The moduli are Voigt's averages, an upper bound. Neighbours are counted within 0.4 Å of the sum of their covalent radii but not across four-membered rings, and their means are over the atoms other than hydrogen. The mean bond length averages each kind of bond's median, and leaves out bonds to hydrogen. The formation energy is from the elements' crystals and molecules, with no correction. The electrons' responses are plain r²SCAN's. The spectrum is of independent electrons on a finer mesh, with the empty bands raised by HSE06's shift. The index is at 633 nm, from ε∞ in a finite field, with that spectrum's dispersion.", "check_against_measurements": {"summary": "Against measurements on deposited films, at their measured densities, this method's mean error, and its root-mean-square error in a change, were: Young's modulus 15% high and 31% (9 cases, and 4 with no value); index 31% high and 76% (10 cases, and 7 with no value); dielectric constant κ 4% low and 23% (13 cases, and 1 with no value). Over amorphous materials of all sorts, they were 1% high and 2% for 50 bond lengths, and 1% high and 13% for 53 coordination numbers. The index did no better than predicting no change. No formation energy or thermal conductivity was compared.", "properties": {"Young's modulus": {"bar": "missed, with an error in a change of 31%, against a bar of 22% and 143% for predicting no change", "least_change_taken_as_resolved": "37%"}, "dielectric constant κ": {"bar": "missed, with an error in a change of 23%, against a bar of 15% and 40% for predicting no change", "least_change_taken_as_resolved": "27%"}, "mean bond length": {"bar": "missed, with an error in a change of 2.7% among films, against a bar of 2% and 22% for predicting no change", "least_change_taken_as_resolved": "4%"}, "mean coordination number": {"bar": "missed, with an error in a change of 13% (15% among films), against a bar of 10% and 69% for predicting no change", "least_change_taken_as_resolved": "17%"}}, "failed": {"refractive index": "an error in a change of 76%, against a bar of 3.5% and 18% for predicting no change"}}, "atoms_in_the_cell": {"B": 27, "N": 25, "Si": 48}, "density_g_per_cm3": 2.576, "youngs_modulus_gpa": 164.402, "mean_coordination": 3.78, "mean_bond_length_angstrom": 1.931, "formation_energy_ev_per_atom": -0.268, "pressure_gpa": 5.066, "bulk_modulus_gpa": 124.779, "shear_modulus_gpa": 64.199, "hse06_gap_between_levels_at_gamma_ev": 0.534, "failures": ["It gave no response to a field. Its gap in r²SCAN is under 0.25 eV, which is too narrow for a finite field."], "structure_from_the_learned_potential": {"cubic_cell_side_angstrom": 10.866, "positions_angstrom": {"B": [[10.761, 9.078, 7.563], [4.437, 8.821, 8.864], [0.024, 8.282, 9.088], [1.026, 7.045, 6.619], [5.185, 9.73, 10.132], [7.612, 9.252, 8.654], [9.08, 6.778, 6.646], [5.071, 9.025, 7.177], [1.32, 8.074, 7.879], [1.91, 10.445, 10.743], [8.808, 2.628, 2.374], [5.7, 4.43, 4.801], [5.695, 1.67, 9.147], [6.001, 9.184, 8.679], [3.542, 5.079, 3.769], [8.18, 7.873, 3.711], [5.64, 5.924, 2.823], [5.706, 0.41, 10.339], [0.634, 8.909, 3.457], [7.812, 6.866, 2.39], [0.084, 4.248, 0.174], [4.184, 4.195, 1.726], [10.431, 3.886, 6.601], [10.272, 7.858, 6.412], [1.776, 4.505, 2.054], [5.372, 10.416, 6.145], [4.917, 2.143, 2.779]], "N": [[8.577, 2.672, 3.781], [8.742, 5.942, 1.774], [6.958, 5.283, 10.643], [2.092, 4.78, 3.414], [7.886, 4.289, 8.252], [1.069, 3.653, 10.155], [2.867, 4.029, 1.212], [6.174, 2.894, 9.883], [6.233, 5.559, 4.084], [10.665, 4.361, 7.904], [5.907, 1.554, 3.675], [7.923, 3.189, 1.358], [9.162, 3.177, 6.36], [9.635, 4.456, 10.484], [6.632, 3.628, 5.599], [1.749, 6.212, 5.764], [0.28, 3.865, 5.359], [6.391, 6.754, 1.942], [6.382, 0.841, 0.68], [0.41, 4.674, 1.522], [8.178, 5.897, 6.053], [10.532, 6.075, 3.898], [4.342, 4.046, 4.647], [4.36, 5.38, 2.502], [5.182, 3.102, 1.724]], "Si": [[3.759, 2.909, 5.832], [9.382, 3.749, 8.924], [3.221, 3.924, 7.789], [7.55, 10.477, 1.185], [10.318, 10.499, 3.517], [4.816, 5.55, 8.072], [5.299, 1.409, 7.026], [7.955, 9.822, 3.456], [0.593, 8.024, 1.686], [8.307, 4.735, 0.654], [3.585, 9.454, 0.384], [2.833, 9.322, 7.813], [0.941, 5.215, 4.595], [7.135, 2.226, 4.695], [2.549, 8.78, 4.065], [6.505, 4.439, 9.215], [9.106, 8.054, 8.218], [2.337, 1.294, 5.048], [4.049, 9.826, 2.672], [3.388, 10.219, 5.752], [7.888, 4.275, 6.552], [6.449, 2.566, 0.701], [7.354, 0.262, 5.987], [9.921, 2.663, 4.904], [7.094, 6.777, 4.976], [1.269, 4.665, 8.754], [6.193, 6.756, 0.234], [10.083, 7.72, 4.391], [5.163, 7.216, 6.368], [7.465, 0.392, 8.309], [9.552, 0.22, 0.19], [2.626, 7.264, 0.59], [3.296, 6.772, 4.993], [0.129, 0.744, 5.41], [0.221, 9.381, 10.713], [5.776, 10.67, 4.037], [4.246, 7.006, 9.782], [1.392, 6.868, 9.483], [0.008, 0.205, 7.669], [1.703, 1.054, 1.172], [2.423, 2.875, 0.021], [3.168, 1.118, 2.913], [10.434, 1.391, 1.946], [10.409, 6.026, 2.204], [2.05, 0.334, 8.885], [7.028, 8.815, 10.532], [9.399, 1.397, 9.047], [3.636, 2.012, 9.083]]}}, "structure_relaxed_by_dft": {"cubic_cell_side_angstrom": 10.866, "positions_angstrom": {"B": [[0.021, 9.024, 7.499], [4.519, 8.842, 8.865], [0.063, 8.281, 9.077], [0.96, 7.119, 6.618], [5.333, 9.723, 10.112], [7.697, 9.193, 8.699], [9.081, 6.764, 6.515], [5.056, 9.006, 7.183], [1.415, 8.063, 7.917], [2.022, 10.239, 10.766], [8.848, 2.643, 2.357], [5.657, 4.402, 4.789], [5.809, 1.694, 9.084], [6.08, 9.166, 8.652], [3.5, 5.116, 3.743], [8.13, 7.88, 3.712], [5.605, 5.892, 2.813], [5.834, 0.424, 10.255], [0.586, 8.873, 3.533], [7.768, 6.895, 2.394], [0.048, 4.2, 0.18], [4.15, 4.165, 1.707], [10.424, 3.927, 6.613], [10.247, 7.819, 6.359], [1.737, 4.477, 2.053], [5.343, 10.489, 6.202], [4.902, 2.13, 2.737]], "N": [[8.594, 2.686, 3.767], [8.706, 5.98, 1.755], [6.912, 5.298, 10.652], [2.052, 4.785, 3.405], [7.864, 4.331, 8.254], [1.032, 3.544, 10.181], [2.82, 3.941, 1.232], [6.212, 2.912, 9.854], [6.218, 5.505, 4.062], [10.657, 4.37, 7.928], [5.919, 1.568, 3.614], [7.958, 3.2, 1.353], [9.153, 3.217, 6.355], [9.618, 4.466, 10.467], [6.59, 3.594, 5.609], [1.716, 6.277, 5.753], [0.293, 3.885, 5.384], [6.343, 6.781, 1.976], [6.451, 0.862, 0.63], [0.376, 4.649, 1.512], [8.128, 5.898, 6.039], [10.464, 6.024, 3.889], [4.29, 4.049, 4.643], [4.331, 5.357, 2.465], [5.16, 3.085, 1.678]], "Si": [[3.665, 2.953, 5.821], [9.356, 3.741, 8.917], [3.21, 3.885, 7.82], [7.573, 10.508, 1.234], [10.331, 10.501, 3.59], [4.747, 5.574, 8.082], [5.126, 1.479, 7.048], [7.999, 9.829, 3.564], [0.489, 8.019, 1.742], [8.285, 4.761, 0.648], [3.888, 9.675, 0.499], [2.93, 9.292, 7.811], [0.925, 5.24, 4.603], [7.134, 2.236, 4.649], [2.525, 8.77, 4.101], [6.474, 4.481, 9.214], [9.19, 8.087, 8.119], [2.317, 1.284, 5.069], [4.103, 9.787, 2.784], [3.368, 10.217, 5.737], [7.847, 4.266, 6.557], [6.474, 2.59, 0.694], [7.374, 0.212, 5.873], [9.925, 2.704, 4.905], [7.026, 6.766, 4.931], [1.261, 4.554, 8.792], [6.173, 6.78, 0.277], [9.976, 7.641, 4.372], [5.125, 7.209, 6.329], [7.53, 0.324, 8.28], [9.574, 0.261, 0.228], [2.418, 7.857, 0.429], [3.27, 6.762, 4.965], [0.119, 0.798, 5.432], [0.168, 9.357, 10.732], [5.735, 10.724, 4.094], [4.255, 7.085, 9.807], [1.421, 6.798, 9.417], [0.094, 0.191, 7.688], [1.744, 0.88, 1.215], [2.385, 2.755, 0.076], [3.193, 1.104, 2.949], [10.487, 1.374, 2.012], [10.372, 6.0, 2.185], [2.132, 0.245, 8.919], [7.134, 8.783, 10.583], [9.426, 1.39, 9.037], [3.682, 1.967, 9.122]]}}, "run_times": ["melt and quenches on learned NEPs in LAMMPS, and an anneal on PET-MAD-S 1.6, 6 runs (100 atoms): 2,459 to 4,652 s each on 4 vCPUs (AMD EPYC, Intel Xeon).", "r²SCAN+rVV10 relaxation in VASP, 6 runs (100 atoms): 414 to 856 s each on 16 vCPUs (AMD EPYC, Intel Xeon).", "r²SCAN response to a field in VASP, with no result, 2 runs: 46 to 52 s each on 16 vCPUs (AMD EPYC, Intel Xeon).", "r²SCAN+rVV10 elastic constants in VASP, 6 runs (100 atoms): 479 to 1,155 s each on 16 vCPUs (AMD EPYC, Intel Xeon).", "HSE06 levels in VASP, 4 runs (100 atoms): 72 to 110 s each on 16 vCPUs (AMD EPYC).", "r²SCAN optical spectrum in VASP, 4 runs (100 atoms): 342 to 447 s each on 16 vCPUs (AMD EPYC, Intel Xeon).", "r²SCAN response to a field in VASP, 2 runs (100 atoms): 1,015 to 2,037 s each on 16 vCPUs (AMD EPYC, Intel Xeon).", "r²SCAN+rVV10 force constants in VASP, 2 runs (100 atoms): 700 to 947 s each on 16 vCPUs (AMD EPYC)."]}